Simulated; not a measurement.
{"formula": "Li2In2SiS6", "space_group": "Cc", "property": "an insulator's quasiparticle gap, with spin–orbit coupling", "method": {"name": "G₀W₀ with spin–orbit coupling, starting from the crystal as relaxed in r²SCAN", "program": "dft", "run_in": "G₀W₀ with spin–orbit coupling", "as_run": ["G₀W₀ from r²SCAN, by the DFT code, on the structure that r²SCAN relaxed in the DFT code, with the screening's full dependence on frequency and without phonons. Each band edge is then moved as spin–orbit coupling moves it in r²SCAN."], "by_quantity": ["band gap, least direct gap: G₀W₀ from r²SCAN, plus r²SCAN's shift by spin–orbit coupling"], "in_general": "One step of many-body perturbation theory corrects the band edges, usually r²SCAN's. With elements beyond Ni, each then moves as spin–orbit coupling moves it in r²SCAN. Excitons and phonons are left out. On 23 heavy-atom crystals it missed measured gaps by 0.2 eV on average and 0.9 at worst, mostly too wide. Beyond those, CsF's was 0.8 too narrow. Copper's filled d levels make gaps about 1 eV too narrow, probably partly because our basis is incomplete. The DFT code calculates the quasiparticle levels, and r²SCAN's with and without the coupling. Our own scripts extrapolate the first in plane waves and k-points, interpolate them onto the crystal's denser bands, and add the coupling's effect.", "caveats": ["Those differ slightly, which adds to the error of any difference between the runs, and can by itself fail a check.", "No parameter was fitted to measurement, but r²SCAN is G₀W₀'s usual start here because it came nearest to measured gaps in tests, which may have included this crystal."]}, "notes": ["G₀W₀ from r²SCAN, by the DFT code, on the structure that r²SCAN relaxed in the DFT code, with the screening's full dependence on frequency and without phonons. Each band edge is then moved as spin–orbit coupling moves it in r²SCAN."], "values": {"band_gap_by_G₀W₀_plus_r²SCAN's_shift_by_spin–orbit_coupling_in_eV": 3.89, "least_direct_gap_by_G₀W₀_plus_r²SCAN's_shift_by_spin–orbit_coupling_in_eV": 3.89, "excess_of_the_least_direct_gap_over_the_band_gap_by_G₀W₀_plus_r²SCAN's_shift_by_spin–orbit_coupling_in_eV": 0}, "structure": {"cell": {"a": 12.17, "b": 7.077, "c": 12.15, "beta": 110.04}, "sites": [["Li", "4a", 0, 0.101, 0], ["Li", "4a", 0.2082, 0.2937, 0.6599], ["In", "4a", 0.0218, 0.4022, 0.3093], ["In", "4a", 0.344, 0.0694, 0.0046], ["Si", "4a", 0.2741, 0.2322, 0.2483], ["S", "4a", 0.0159, 0.2545, 0.4916], ["S", "4a", 0.2007, 0.2563, 0.0638], ["S", "4a", 0.2065, 0.0142, 0.7998], ["S", "4a", 0.2259, 0.4768, 0.3226], ["S", "4a", 0.3953, 0.2293, 0.6189], ["S", "4a", 0.4587, 0.2428, 0.3046]], "relaxed_in": "r²SCAN", "starting_structure": "a measured one from the Crystallography Open Database"}, "notes_on_the_results": {"notes": ["Band gap in G₀W₀, with spin–orbit coupling: 3.89 eV, direct, at Γ. Without the coupling the band gap is 3.89 eV. The steps and the error that follow are of that gap.", "In r²SCAN, G₀W₀'s two edge states lie 2.65 eV apart. With bare exact exchange in place of r²SCAN's exchange and correlation they would lie 9.4 eV apart, so screening takes back 5.5 eV. The quasiparticles' weights Z are 0.77 at the top and 0.81 at the bottom.", "Convergence: 15 k-points, with the screening and the empty bands cut off at 100 eV, give an unconverged 3.75 eV. Extrapolating the mesh, from 4 and 15 points, changes that by +0.03 eV. Extrapolating the basis, by runs with harder PAW files and cutoffs of up to 260 eV on a coarser mesh, and by a remainder that is fitted to higher cutoffs in small cells, changes it by +0.11 eV. The numerical error is about ±0.06 eV, mostly from the basis."], "on_the_method": {"caveats": ["The numerical error is about ±0.06 eV, mostly from the basis."], "uncertainty_of_the_calculation": {"band gap": "0.06 eV"}}}, "run_times": {"this_calculation": ["G₀W₀@r²SCAN quasiparticle energies with their ground state, 2 runs (22 atoms, 1,188 bands, 100 eV screening cutoff): 69 s (4 k-points) and 80 s (3 k-points) on 4 vCPUs (Intel Xeon).", "G₀W₀@r²SCAN quasiparticle energies with their ground state (22 atoms, 15 k-points, 1,188 bands, 100 eV screening cutoff): 81 s on 16 vCPUs (AMD EPYC).", "G₀W₀@r²SCAN quasiparticle energies with their ground state, 2 runs (22 atoms, 3 k-points): 5.9 min (1,289 bands, 105 eV screening cutoff) and 17 min (2,454 bands, 165 eV screening cutoff) on 16 vCPUs.", "G₀W₀@r²SCAN quasiparticle energies with their ground state (22 atoms, 3 k-points, 4,768 bands, 260 eV screening cutoff): 22 min on 60 vCPUs (AMD EPYC).", "r²SCAN single point with band energies (22 atoms, 24 k-points, bands at 6 k-points): 17 s on 4 vCPUs (AMD EPYC).", "r²SCAN+SOC single point with band energies (22 atoms, 24 k-points, with a search for the band edges over many further k-points): 62 s on 16 vCPUs (AMD EPYC).", "Together these used 29 vCPU-hours."]}}